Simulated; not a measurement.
{"formula": "Ag2In2SeS3", "space_group": "C2", "property": "core-level binding energy in X-ray photoemission", "of": {"line": "Ag 3d5/2"}, "method": {"name": "HSE06 without the valence electrons' spin–orbit coupling, with a core electron taken out of one atom in a supercell of 48 atoms, and the valence electrons relaxed (ΔSCF)", "program": "dft", "known_error": "In our tests without moments, this calculation in HSE06 put 15 measured lines of elements past Ti too low by 0.4 to 2.8 eV, so only differences between one element's crystals should be set against measurements."}, "notes": ["The hole leaves the supercell charged. The DFT code adds 0.28 eV for its periodic images, with the electrons' permittivity of 6.9 to 7.1 that it gives in r²SCAN.", "Counted from the valence band's top, an energy tells as much of that top as of the atom's charge, and a spectrum that is counted from the Fermi level would lie higher.", "The energies are the calculation's own, with no measured line to set their scale. In the supercell, the DFT code's search for a lower state of the electrons was off. Satellites, vibrations and surfaces are left out.", "The remaining notes are on the crystal's structure and ground state.", "r²SCAN+rVV10 puts Cu's and Ag's filled d levels too high, so such a compound's gap is typically 0.6 to 1.1 eV too narrow, and can close."], "values": {"binding_energy_from_the_valence_band_top_eV": 364.91, "counted_from": "the valence band's top"}, "structure": {"cell": {"a": 12.827, "b": 5.879, "c": 5.974, "beta": 117.4}, "sites": [["Ag", "4c", 0.1346, 0, 0.8647], ["In", "4c", 0.1251, 0.4866, 0.377], ["Se", "2a", 0, 0.7459, 0], ["S", "2b", 0, 0.2502, 0.5], ["S", "4c", 0.2479, 0.2338, 0.2631]], "relaxed_in": "r²SCAN+rVV10", "starting_structure": "a calculated one from the Open Quantum Materials Database"}, "ground_state": {"method": "r²SCAN+rVV10", "program": "dft", "energy_above_hull_meV_per_atom": 7, "magnetic_order": "none"}, "notes_on_the_results": {"notes": ["The same calculation in plain r²SCAN gives 367.58 eV. Part of that difference is the core's own, and alike in all of the element's crystals."]}, "run_times": {"this_property": ["HSE06 single point (8 atoms, 48 k-points): 22 s on 16 vCPUs (AMD EPYC).", "r²SCAN DFPT permittivity and Born charges with their ground state (8 atoms, 180 k-points, further k-points of its own for the field's response): 43 s on 16 vCPUs (AMD EPYC).", "pydefect, image-charge correction: 1 s on 4 vCPUs (AMD EPYC).", "HSE06 ΔSCF core-level binding energy from a ground state and a spin-polarised core-hole run (48 atoms, 9 k-points): 55 min on 32 vCPUs (Intel Xeon).", "r²SCAN+rVV10 single point (8 atoms, 54 k-points): 12 s on 4 vCPUs (AMD EPYC).", "r²SCAN single point (8 atoms, 54 k-points): 13 s on 4 vCPUs (AMD EPYC).", "r²SCAN ΔSCF core-level binding energy from a ground state and a spin-polarised core-hole run (48 atoms, 9 k-points): 79 s on 16 vCPUs (AMD EPYC).", "Together these used 30 vCPU-hours."]}}